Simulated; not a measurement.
{"formula": "RbTlZnF6", "space_group": "P312", "property": "relaxed structure and formation energy", "method": {"name": "r²SCAN", "program": "our DFT code", "known_error": "On oxides and halides in our tests, it missed measured formation enthalpies by 0.07 eV per atom and volumes by 1% on average. Its competing phases and elements may have used any of our builds. Put on one zero, their energies agreed within 0.13 meV per atom in nine of ten, but about one magnetic run in fifty ended in another state."}, "notes": ["A learned potential took the relaxation's first steps, and DFT finished it. No distortion of lower symmetry was looked for, except any that an order of spins or orbitals brings, so the crystal may be unstable against one.", "The values with spin–orbit coupling rest on a further run, with no atom moved. All the others leave it out. In our tests on six compounds, our DFT code and VASP differed by 0.01 eV per atom on average in the coupling's effect on the formation energy.", "The hull is built from a list of measured and predicted phases of these elements, in the same method. Most of those were relaxed by a learned potential and then loosely by DFT, which in a few left the potential's cell as it was.", "Without spin–orbit coupling, which lowers free atoms of Tl, Pb, Bi and Po, the cohesive energy is too high.", "The formation energy is relative to bcc Rb, hcp Tl, hcp Zn and F₂ molecules.", "Our list of phases has no other structure of this formula, so none was compared.", "The gap of a halide in r²SCAN is typically 25 to 35% too narrow, by our tests."], "values": {"formation_energy_eV_per_atom": -2.441, "energy_above_hull_meV_per_atom": 28, "cohesive_energy_eV_per_atom": 3.5, "band_gap_eV": 3.52, "gap_is_direct": false, "least_direct_gap_eV": 3.59, "density_g_per_cm3": 4.71, "volume_Å3_per_atom": 18.37, "magnetic_order": "none", "formation_energy_with_spin_orbit_eV_per_atom": -2.427, "band_gap_with_spin_orbit_eV": 3.52, "least_direct_gap_with_spin_orbit_eV": 3.6, "dimensions_of_bonding": 3, "is_polar": false, "nearest_neighbours_Å": {"Zn–F": 2.04, "Tl–F": 2.18, "Rb–F": 2.83}, "neighbours": {"Rb": "6 F at 2.83 Å [RbF₆ octahedron, angles 82 to 100°]", "Tl": "6 F at 2.18 Å [TlF₆ octahedron, angles 76 to 96°]", "Zn": "6 F at 2.04 Å [ZnF₆ octahedron, angles 82 to 96°]", "F": "1 Zn at 2.04 Å, 1 Tl at 2.18 Å (Zn–F–Tl 101°) and 1 Rb at 2.83 Å"}, "shortest_distances_of_other_pairs_Å": {"Tl–Zn": 3.26}, "lowest_mixture_of_other_formulas": [{"formula": "RbTl3F10", "space_group": "P6_3mc", "share_of_atoms": 0.518, "formation_energy_eV_per_atom": -2.193, "structure_is_by_analogy": true}, {"formula": "RbZnF3", "space_group": "Pm-3m", "share_of_atoms": 0.37, "formation_energy_eV_per_atom": -2.817, "structure_is_by_analogy": true}, {"formula": "ZnF2", "space_group": "P4_2/mnm", "share_of_atoms": 0.111, "formation_energy_eV_per_atom": -2.591, "structure_is_from": "the Materials Project"}], "energy_above_that_mixture_meV_per_atom": 28}, "structure": {"cell": {"a": 5.644, "c": 5.991}, "sites": [["Rb", "1a", 0, 0, 0], ["Tl", "1d", "1/3", "2/3", 0.5], ["Zn", "1f", "2/3", "1/3", 0.5], ["F", "6l", 0.3883, 0.0182, 0.6917]], "relaxed_in": "r²SCAN", "before_relaxation": {"source": "a calculated one from the Alexandria database", "space_group": "P312", "cell": {"a": 5.762, "c": 5.977}, "sites": [["Rb", "1a", 0, 0, 0], ["Tl", "1d", "1/3", "2/3", 0.5], ["Zn", "1f", "2/3", "1/3", 0.5], ["F", "6l", 0.3902, 0.0166, 0.6953]]}}, "notes_on_the_results": {"notes": ["Through its 6 F, Tl shares edges with 3 Zn. Through its 6 F, Zn shares edges with 3 Tl. That count leaves out Rb.", "No moments survive from a start with parallel spins.", "The band gap is indirect, from a point near k = (0.34, 0.33, 0.14) to Γ. The least direct gap lies at Γ. Here k is in the reciprocal axes of the conventional cell."]}, "run_times": {"relaxation_and_ground_state": ["The learned potential PET-MAD, first guess at the structure, which DFT may not use (9 atoms): 7 s on 4 vCPUs (AMD EPYC).", "Our DFT code, r²SCAN single point, 3 runs (9 atoms): from 8 s (4×4×4 k-mesh) to 16 s (7×7×7 k-mesh) on 4 vCPUs, summing to 34 s.", "Our DFT code, r²SCAN relaxation (9 atoms, 4×4×4 k-mesh, 6 steps): 14 s on 4 vCPUs (AMD EPYC).", "Our DFT code, r²SCAN single point with band energies, 3 runs (9 atoms, 4×4×4 k-mesh): from 9 s (bands at 15 k-points) to 16 s (bands at 67 k-points) on 4 vCPUs, summing to 36 s.", "Our DFT code, r²SCAN+SOC single point with band energies (9 atoms, 4×4×4 k-mesh, bands at 11 k-points): 25 s on 4 vCPUs (Intel Xeon).", "Together these used 7.7 vCPU-minutes."]}}